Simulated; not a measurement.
{"molecule": "SnCl2(NMe2)2", "what": "The cross section and rate for the ionisation of dichlorobis(dimethylamido)tin by electrons, with its polarisability, in the gas", "formula": "C4H12Cl2N2Sn", "ligands": {"NMe2": "dimethylamido"}, "about": "Each species is calculated as one molecule in vacuum, in its lowest form found. Molecules are chosen to fill series, and some have never been made.", "series": ["The ions of MCl2(NMe2)2, in the gas", "The ions of SnCl2X2, in the gas", "The ions of SnClₙ(NMe2)2, in the gas", "The ions of SnCl₄₋ₙ(NMe2)ₙ, in the gas", "The ions of SnCl2(NMe2)ₙ, in the gas"], "method": {"structure": "The lowest form found of the neutral, a singlet, from starts that the learned potential OrbMol-v2 proposed. It was relaxed in ωB97X-D3(BJ), in PySCF.", "cross_section": "The binary-encounter-Bethe (BEB) model of Kim and Rudd (Phys. Rev. A 50, 3954), a formula with no fitted constant, on the binding and kinetic energies of Hartree–Fock orbitals from PySCF 2.15.1. Those are in def2-TZVP. The level with the largest share (64%) of the orbital that ωB97X-D3(BJ)'s ion lacks is moved to ωB97M-V's vertical ionisation energy, as is any that lies above that, and the others keep Hartree–Fock's energies, which are often too deep. The rates depend strongly on those levels, so they're rougher than the peak. It's the total over all the ions that a collision gives, but leaves out excitation followed by autoionisation. Orbitals of like energies are listed together. Atoms beyond Ne have that basis uncontracted, and SBKJC core potentials, after Huo and Kim (Chem. Phys. Lett. 319, 576). Ionisation from those cores is left out.", "on_G₀W₀'s_levels": "The same sum, on ωB97X-D3(BJ)'s orbitals in that basis, with their binding energies from PySCF's G₀W₀ (density-fitted, by analytic continuation), and with no level moved. Each estimates a band of the photoelectron spectrum, without spin–orbit coupling, though beyond about 20 eV a real band often breaks up into satellites. Levels that DFT puts deeper than 40 eV only keep DFT's energies, and are marked so. A level's make-up is Löwdin's, in the free atoms' orbitals.", "dipole_and_polarisability": "ωB97M-V without its VV10 term, in PySCF, with all electrons in x2c-TZVPPall and diffuse functions. The polarisability is the electronic part alone, from the dipole in small static fields."}, "checks_against_measurements": ["On 13 measured peak cross sections of main-group molecules (etchants, CO2 and halides of Si, Ga, Ge and Sn), BEB on Hartree–Fock's levels is off by a mean of 1.54 Å² (20.6%), and it misses the limits that were set beforehand (20% in values, 50% in their differences, and 85% of those with the right sign). Its mean signed error is -9.8%, and its largest is 3.71 Å². Its differences between related molecules are 38% off, and 10 of the 11 that are clearly not zero have the right sign. On those 13, BEB on G₀W₀'s levels is off by 22.7%, and misses the limits too. On 7 more (alcohols, oxides of nitrogen and C2H2), which are too few to judge, the two are off by 12.5% and 20.6%, or 16.1% and 19.5% with a rough value for SiMe4.", "The rates, and the cross sections away from the peak, aren't checked.", "On 240 measured photoelectron bands up to 20 eV, of 50 small closed-shell molecules with no metal (matched in order), G₀W₀ is off by a mean of 0.24 eV (1.6%) and at most 1.0 eV, which passes the limit of 3% that was set beforehand. On 58 measured first bands of closed shells, many with heavy atoms, G₀W₀ is off by a mean of 0.15 eV (1.3%) and at most 0.5 eV, which passes the limit of 3% that was set beforehand. Radicals' aren't checked.", "On 16 measured polarisabilities (of hydrides, halides, three metallocenes and OsO4), ωB97M-V is off by a mean of 0.31 Å³ (3.6%), which passes the limit of 6% that was set beforehand, as do its trends. It had no case like this one, so this counts as unchecked."], "vertical_ionisation_energy_eV": {"ωB97M-V": 8.59, "PBE0-D3(BJ)": 8.2, "r²SCAN-D4": 7.91, "B2GP-PLYP-D3(BJ)": 8.59}, "Hartree–Fock_orbitals_[binding_eV,kinetic_eV,electrons]": [[9.9, 41.2, 2, "moved to the ionisation energy"], [10.2, 39.7, 2], [12.3, 32.7, 2], [12.5, 24.6, 4], [12.6, 25.7, 2], [13.1, 27.0, 2], [13.6, 27.5, 2], [13.9, 22.5, 2], [14.3, 33.2, 4], [15.0, 27.3, 4], [15.8, 23.0, 2], [16.6, 33.4, 4], [17.1, 26.8, 4], [17.5, 26.5, 2], [18.8, 26.0, 2], [23.0, 37.3, 4], [26.1, 36.8, 4], [29.3, 14.4, 4], [32.6, 45.8, 4], [306.4, 436.0, 8], [423.4, 601.9, 4]], "BEB_cross_section_Å²": {"10 eV": 0.23, "12 eV": 0.762, "15 eV": 2.76, "20 eV": 8.06, "30 eV": 16.0, "50 eV": 22.7, "70 eV": 24.1, "100 eV": 23.5, "200 eV": 18.5, "500 eV": 10.8, "1000 eV": 6.51}, "its_peak": {"eV": 74, "Å²": 24.2}, "BEB_rate_coefficient_for_Maxwellian_electrons_m³_per_s": {"kT = 2 eV": {"value": 5.2e-16, "with_the_methods'_highest_and_lowest_ionisation_energies": [5.2e-16, 6.7e-16]}, "kT = 3 eV": {"value": 4.2e-15, "with_the_methods'_highest_and_lowest_ionisation_energies": [4.2e-15, 4.8e-15]}, "kT = 5 eV": {"value": 2.9e-14, "with_the_methods'_highest_and_lowest_ionisation_energies": [2.9e-14, 3.1e-14]}, "kT = 10 eV": {"value": 1.6e-13, "with_the_methods'_highest_and_lowest_ionisation_energies": [1.6e-13, 1.6e-13]}}, "on_G₀W₀'s_levels": {"G₀W₀_levels_[binding_eV,kinetic_eV,electrons,make-up]": [[8.9, 42.4, 2, "71% N 2p"], [9.1, 40.7, 2, "66% N 2p"], [11.5, 27.6, 2, "80% Cl 3p"], [11.5, 30.4, 2, "64% Cl 3p, 20% N 2p"], [11.8, 25.1, 4, "88% Cl 3p"], [12.3, 28.0, 2, "46% Cl 3p"], [12.7, 28.2, 2, "38% Cl 3p"], [13.1, 23.9, 2, "65% Cl 3p"], [13.4, 32.8, 4, "48% C 2p, 29% H 1s"], [14.2, 27.9, 4, "58% C 2p, 37% H 1s"], [14.9, 24.3, 2, "32% Cl 3p, 31% C 2p"], [15.4, 33.8, 4, "48% C 2p, 26% N 2p"], [15.8, 27.1, 4, "48% C 2p, 23% H 1s"], [16.2, 27.4, 2, "45% C 2p, 25% N 2p"], [17.3, 27.0, 2, "26% C 2p, 25% N 2p"], [20.3, 39.9, 2, "32% H 1s, 24% C 2s"], [20.7, 35.5, 2, "27% H 1s, 23% C 2s"], [23.2, 38.0, 4, "48% C 2s, 31% H 1s"], [24.7, 14.6, 4, "86% Cl 3s"], [27.8, 46.3, 4, "44% N 2s, 24% C 2s"], [280.4, 435.5, 8, "99% C 1s", "DFT's"], [392.3, 601.4, 4, "100% N 1s", "DFT's"]], "BEB_cross_section_Å²": {"10 eV": 0.288, "12 eV": 1.01, "15 eV": 3.88, "20 eV": 10.1, "30 eV": 19.0, "50 eV": 26.0, "70 eV": 27.3, "100 eV": 26.3, "200 eV": 20.5, "500 eV": 11.8, "1000 eV": 7.12}, "its_peak": {"eV": 71, "Å²": 27.3}, "BEB_rate_coefficient_for_Maxwellian_electrons_m³_per_s": {"kT = 2 eV": 6.8e-16, "kT = 3 eV": 5.5e-15, "kT = 5 eV": 3.6e-14, "kT = 10 eV": 1.9e-13}, "agreement": "Its first level, at 8.88 eV, is 3% above ωB97M-V's vertical ionisation energy. Its peak is 13% above that on Hartree–Fock's levels, and its rate at kT = 3 eV is 30% above theirs."}, "in_ωB97M-V": {"dipole_moment_D": 2.55, "mean_polarisability_Å³": 19.9}, "atoms_in_ωB97X-D3(BJ)_Å": "Sn 0.000 0.000 0.000; Cl -2.158 -0.393 -0.737; Cl 0.140 -0.894 2.130; C 0.875 -2.160 -1.847; N 1.222 -0.854 -1.310; C 2.645 -0.693 -1.044; H -0.209 -2.229 -2.018; H 1.177 -2.993 -1.181; H 1.378 -2.308 -2.819; H 3.039 -1.445 -0.333; H 2.847 0.308 -0.633; H 3.214 -0.789 -1.987; C -0.059 2.682 1.282; N 0.458 1.925 0.153; C 0.466 2.675 -1.096; H -0.050 2.066 2.193; H -1.092 3.049 1.118; H 0.585 3.561 1.465; H 1.129 3.553 -0.999; H 0.855 2.050 -1.915; H -0.539 3.040 -1.387", "run_times": ["ωB97X-D3(BJ) relaxations of a neutral species, with its vibrations, and its single points in four functionals and with spin–orbit coupling, and its ions at that structure, its Hartree–Fock orbitals and its dipole in small fields, in PySCF (21 atoms): 803 s on 16 vCPUs (AMD EPYC).", "ωB97X-D3(BJ) single points of a neutral and its cation, with the neutral's Hartree–Fock orbitals and G0W0 levels, in PySCF (21 atoms): 262 s on 16 vCPUs (AMD EPYC)."]}